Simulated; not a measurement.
{"formula": "InS", "space_group": "Pnnm", "property": "point defect", "of": {"defect": "S vacancy"}, "method": {"name": "DD-RSH-CAM supercell at one k-point, with the atoms held where r²SCAN left them after a search in PBEsol, and corrected for its size", "program": "VASP 6.6.1, with our DFT code for the band gap and the permittivities, and pydefect 0.10.1 for the correction", "known_error": "Seven anion vacancies' levels were 0.2 eV from measured ones on average."}, "notes": ["Charges from +2 to −2 were calculated, in a supercell of 48 atoms whose images lie 10.2 Å apart. There, at one mean-value k-point, away from Γ, VASP relaxed 15 defect structures with PBEsol, and then, with r²SCAN, the best at each charge that the defect held. A relaxation stops, often at its first step in the second functional, once it is predicted to gain under 4 meV more in the first or 8 meV in the second, and that gain is counted. One that runs out of steps may have up to 50 meV left. The size correction (after Kumagai and Oba) uses a static permittivity of 12.7 to 15.5 by axis.", "The remaining notes are on the crystal's structure and ground state.", "The gap in r²SCAN is typically 20 to 30% too narrow, by our tests."], "caution": "Some of these results are doubtful; see the notes after them.", "structure": {"cell": {"a": 4.703, "b": 10.658, "c": 3.964}, "sites": [["In", "4g", 0.124, 0.1194, 0], ["S", "4g", 0.0417, 0.6552, 0]], "relaxed_in": "r²SCAN", "starting_structure": "a measured one from the Crystallography Open Database"}, "values": {"host_band_gap_eV": 2.4, "stable_charges": [2, 0, -1, -2], "transition_levels": [{"charges": "+2/0", "above_valence_band_eV": 1.32, "below_conduction_band_eV": 1.08}, {"charges": "0/-1", "above_valence_band_eV": 1.91, "below_conduction_band_eV": 0.5}, {"charges": "-1/-2", "above_valence_band_eV": 2.09, "below_conduction_band_eV": 0.32}]}, "ground_state": {"method": "r²SCAN", "program": "our DFT code", "energy_above_hull_meV_per_atom": 0, "magnetic_order": "none"}, "notes_on_the_results": {"notes": ["VASP then ran DD-RSH-CAM on five of the defect's structures and on the perfect cell, with the atoms held. Those are the states that were stable in r²SCAN or might become so, and the hybrid hasn't tested any other charge. The valence-band top is the perfect cell's highest level, moved by r²SCAN's step from its k-point to the true top, and the gap of 2.4 eV is DD-RSH-CAM's by our DFT code. DD-RSH-CAM's share of exact exchange falls from 100% at short range to 13% at long range, which is the inverse of the crystal's electronic permittivity, and is half way between at 0.4 Å.", "As the Fermi level rises through the gap, the defect's charge goes from +2 to 0, then −1, then −2. (+2/0) lies 1.32 eV above the valence-band top and 1.08 eV below the conduction-band bottom. It takes more than one electron at once (negative U), and there the charge +1 lies 0.40 eV higher. (0/−1) lies 1.91 eV above the valence-band top and 0.50 eV below the conduction-band bottom. (−1/−2) lies 2.09 eV above the valence-band top and 0.32 eV below the conduction-band bottom.", "Counting from the valence-band top, the study from r²SCAN's energies, in HSE06's gap of 2.2 eV, has (+2/0) at 1.15 eV; (0/−1) at 1.71 eV; (−1/−2) at 1.91 eV. That puts (+2/0) 1.05 eV, (0/−1) 0.49 eV and (−1/−2) 0.28 eV below HSE06's conduction-band bottom.", "At a charge of 0, its 3 nearest In (at first 2.53 to 2.56 Å away) move by 0.2 to 0.5 Å inwards. At a charge of −1, with one unpaired electron and 60% of the atoms' spin on four In, its 3 nearest In (at first 2.53 to 2.56 Å away) move by 0.2 to 0.6 Å inwards. At a charge of −2, its 3 nearest In (at first 2.53 to 2.56 Å away) move by 0.2 to 0.7 Å inwards. At a charge of +2, its 3 nearest In (at first 2.53 to 2.56 Å away) move about 0.7 Å outwards.", "The charge −1 is stable by only 0.09 eV, which is within this method's error, so it may not be stable at all.", "Another form of this crystal is 5 meV per atom lower, so this one may be unstable to a distortion that this supercell can't hold.", "The remaining notes are on the crystal's structure and ground state.", "Its volume ends 7% larger than in the measured structure from which it began, which is beyond the usual error."]}, "run_times": {"this_property": ["Our DFT code, r²SCAN DFPT permittivity and Born charges with their ground state (8 atoms, 80 k-points, further k-points of its own for the field's response): 16 s on 16 vCPUs (AMD EPYC).", "Our DFT code, RPA@r²SCAN dielectric matrix at one q-point with its ground state (8 atoms, 4 k-points, 829 empty bands, 150 eV screening cutoff): 15 s on 16 vCPUs (AMD EPYC).", "Our DFT code, DD-RSH-CAM single point (8 atoms, 64 k-points): 24 s on 16 vCPUs (AMD EPYC).", "Our DFT code, DD-RSH-CAM's screened stand-in single point with band energies (8 atoms, 64 k-points, bands at 6 k-points): 65 s on 16 vCPUs (AMD EPYC).", "Our DFT code, r²SCAN single point (8 atoms, 48 k-points): 4 s on 4 vCPUs (AMD EPYC).", "Our DFT code, HSE06 single point with band energies (8 atoms, 64 k-points, bands at 6 k-points): 62 s on 16 vCPUs (AMD EPYC).", "Our DFT code, r²SCAN single point with band energies (8 atoms, 96 k-points, bands at 4 k-points): 6 s on 4 vCPUs (AMD EPYC).", "Our DFT code, r²SCAN DFPT Γ-point phonons, permittivity and Born charges with their ground state (8 atoms, 80 k-points, further k-points of its own for the field's response): 22 s on 16 vCPUs (AMD EPYC).", "pydefect, finite-size charge corrections, 20 runs: 2 to 3 s each on 4 vCPUs, summing to 43 s.", "Its runs, timed or not, include those on the perfect crystal, and the semilocal search for the defect's structures."]}}